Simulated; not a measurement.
{"formula": "V3Ru3Ir2", "space_group": "Pmmm", "property": "magnetic moments under pressure", "method": {"name": "r²SCAN, from cells of slightly less and more volume with the shape and atoms relaxed, at 0 K", "program": "dft", "known_error": "In our tests of r²SCAN on three strongly magnetic metals, the net moment's fall with pressure was within 12% of the measured one in two of them, but three times too small in YFe₂, and in 29 crystals whose d ln m/d ln V was 1 or more, another meta-GGA found no magnetic order in half, and typically differed by a factor of two in the rest."}, "notes": ["The values leave out spin–orbit coupling."], "caution": "The crystal's structure or ground state is in some doubt; see the notes after the results.", "values": {"log_moment_slope_with_log_volume": 4.49, "hydrostatic_bulk_modulus_GPa": 291}, "structure": {"cell": {"a": 3.656, "b": 3.814, "c": 7.817}, "sites": [["V", "1a", 0, 0, 0], ["V", "2r", 0, 0.5, 0.2656], ["Ru", "1c", 0, 0, 0.5], ["Ru", "1f", 0.5, 0.5, 0], ["Ru", "1h", 0.5, 0.5, 0.5], ["Ir", "2s", 0.5, 0, 0.2503]], "relaxed_in": "r²SCAN", "starting_structure": "a calculated one from the Alexandria database"}, "ground_state": {"method": "r²SCAN", "program": "dft", "energy_above_hull_meV_per_atom": 76, "magnetic_order": "antiferromagnetic", "kind_of_order_is_decided_in_this_method": false}, "notes_on_the_results": {"notes": ["With 2% less and more volume (steps of 0.02 in ln V), and the shape and atoms relaxed, in the same magnetic order, the pressure changes by +6.10 and −5.55 GPa, which is a bulk modulus of 291 GPa. Each 1% of volume changes a by 0.33%, b by 0.32% and c by 0.34%.", "The integral of the spin density's size, which is 0.12 μB per atom, changes by −8.25% when squeezed and by +9.69% when stretched, so d ln m/d ln V is 4.49.", "The remaining notes are on the crystal's structure and ground state.", "The magnetic order is undecided, since the lowest states are too close to rank with confidence. DFT often gives a metal weak moments that the real one lacks, so this one's may not be real."]}, "run_times": {"this_property": ["r²SCAN relaxation in a fixed cell, 6 runs (16 atoms, 392 k-points, spin-polarised): from 45 s (4 steps) to 95 s (3 steps) on 16 vCPUs (AMD EPYC), summing to 6.5 min."]}}